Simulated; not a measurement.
{"fragment": "CH3O", "formula": "CH3O", "covered_by": "(Cp)*, 3 in the cell, or 1.9 a nm²", "abbreviations": {"Cp": "cyclopentadienyl, C5H5"}, "face": "Rh(111)", "about": "Part of a network of reactions for the thermal atomic layer deposition of Rh on itself. The slab was cut from the crystal at rev-vdW-DF2's lattice (a = 3.811 Å), and is 6.6 Å thick, with its lowest 50% of atoms held. In rev-vdW-DF2's tests of this slab with Cl, CO and an adatom, a finer k-mesh than the energies' moved an energy of adsorption by up to 0.01 eV (0.6%), a wider cell (where the site was the same) by 0.04 eV (2.1%), and more held layers by 0.06 eV (3.0%), where the percentages are of those energies' mean size. The clean slab has no moment in rev-vdW-DF2, but r²SCAN+rVV10 has a magnetic state that is 3 meV an atom lower, which isn't used.", "method": "Plane-wave PAW DFT in our DFT code. rev-vdW-DF2 made the structures and vibrations, from starts that learned potentials proposed, and r²SCAN+rVV10, optB88-vdW and RPBE are single points on those structures. optB88-vdW is close kin to rev-vdW-DF2, so their agreement shows little. RPBE has no dispersion, so it binds large fragments too weakly, to the slab and to each other. A star marks what is adsorbed. Energies are electronic, with no zero-point energy unless they say so. PET-MAD ran with D3 dispersion. The slab is Rh100, with its lowest 50 atoms held, in a cell of 1.57 nm² by 22.5 Å, with a dipole correction. Its k-mesh is 2×2 shifted for structures and 3×3 for energies, which are extrapolated from a Gaussian smearing of 0.2 eV. Each energy had a search for lower electronic states. rev-vdW-DF2's also tested for a magnet, and the other methods have spin only where it found one. In a bond or a structure the slab's atoms are marked (s) and the layer's (l), and z is from the slab's highest atom under the layer alone. Atoms count as bonded within 1.22 times the sum of their covalent radii plus 0.1 Å, and hollows of different stacking aren't told apart. Wavenumbers are with the slab held still, so by the reduced mass the stretch of a bond to one of its atoms is too low, by up to about half where that atom is much the lighter. The layer is held still too, so the stretch of a heavy atom's bond to one of its light atoms can be several times too low. The layer's copies are spectators, and whatever the equation names is added to them. Every structure has that same count, which stay whole on the slab but are arranged anew, and its energy is taken against the layer alone, as its own search arranged it, which needn't be the lowest way. What is added can squeeze the spectators into the rest of a small cell, which can cost more than on a wide face at this coverage. Only a metal atom that is added, bare or in a complex, may bond to spectators, and not if one of its ligands is their like. Any other bond to one counts as another species, and so as another step. Whether such a layer would form, or last at a process's temperature, isn't tested here.", "the_layer_alone_in_rev-vdW-DF2": {"copies_by_their_bonds": {"C to 1 Rh (×5)": 3}}, "known_errors": ["Against 9 binding energies of H, O and small molecules on Ru, Rh and Ir, derived from measurements, the mean absolute error was 0.33 eV (29% of the mean size) in rev-vdW-DF2, 0.49 (43%) in r²SCAN+rVV10, 0.33 (29%) in optB88-vdW and 0.29 (25%) in RPBE. In rev-vdW-DF2, all of them were too strong. RPBE's error is mostly that of NH₃ and two alkanes, which it binds too weakly or not at all. In rev-vdW-DF2, 7 differences between them of over 0.2 eV (0.61 on average) were 25% off, and 100% had the right sign. So rev-vdW-DF2 missed our pass mark (0.2 eV and 25%, with differences under 50% off and 85% right in sign). Trends between faces are barely tested. No measured case had a halogen, a precursor or a large ligand, or was on Mo or a compound.", "That check is of clean faces. Among spectators only two values were checked, water's binding among O on Ru and CO's barrier to burning among O on Rh (with 0.44 of a layer, against the measured 0.5), and the mean absolute error was 0.18 eV (20% of the mean size) in rev-vdW-DF2, 0.33 (37%) in r²SCAN+rVV10, 0.18 (21%) in optB88-vdW and 0.27 (30%) in RPBE. These are too few for a pass.", "A lower arrangement may exist. A fragment that is no step's reactant has seldom had such a start.", "Of 161 random states and tops on covered faces, a search twice as long from another seed found one lower by over 0.1 eV for 29 (18%), by 1.12 eV at most, and only a higher one for 25. It found one for 1 of the 2 that had none.", "In 14 random cases with no spin in the narrower cells, VASP's r²SCAN+rVV10 gave the saddles' heights over their two ends within 0.008 eV of this program's on average (1.0% of their mean size), and 0.04 eV at worst."], "search": "The learned potential PET-MAD relaxed 73 starts, and then 32 changes to the lowest. Some were set aside, as it bonded to a spectator (5 starts). Another learned potential relaxed the lowest again. DFT relaxed 4 of the proposed structures.", "reaction": "CH4(g) + H2O(g) → CH3O* + 1.5 H2(g)", "its_energy_eV": {"covered": {"rev-vdW-DF2": 1.0, "r²SCAN+rVV10": 0.96, "optB88-vdW": 0.9, "RPBE": 1.89, "range": "0.99 eV, 83% of their mean size (0.10 eV without RPBE)", "signs": "agree"}, "clean": {"rev-vdW-DF2": 0.84, "r²SCAN+rVV10": 0.79, "optB88-vdW": 0.76, "RPBE": 1.68}}, "rise_from_the_clean_face_eV": {"rev-vdW-DF2": 0.16, "r²SCAN+rVV10": 0.17, "optB88-vdW": 0.14, "RPBE": 0.21, "range": "0.07 eV, 41% of their mean size (0.03 eV without RPBE)", "signs": "agree"}, "in_rev-vdW-DF2": {"bonded": "O to 3 Rh", "bonded_on_the_clean_face": "O to 3 Rh", "bonds_to_the_slab_Å": {"O5–Rh(s)": [2.13, 2.15, 2.22]}, "own_bonds_Å": {"C1–H2": 1.1, "C1–H3": 1.1, "C1–H4": 1.1, "C1–O5": 1.42}, "bader_charge_e": -0.46, "bader_charges_e": {"C1": 0.5, "H2": 0.01, "H3": 0.01, "H4": 0.02, "O5": -1.0}, "work_function_eV": {"the_layer_alone": 4.02, "with_it": 3.83}, "wavenumbers_cm-1": "76 115 147 254 295 306 993 1116 1118 1395 1422 1427 2896 2964 2974", "to_the_nearest_spectators_Å": ["H3–H(l) 2.31", "H2–H(l) 2.83", "H2–H(l) 3.61"], "structure_Å": "C1 0.00 0.00 2.74; H2 0.93 -0.48 3.10; H3 -0.87 -0.46 3.23; H4 0.03 1.07 2.98; O5 -0.11 -0.17 1.33; Rh(s) -0.09 -1.81 -0.17; Rh(s) -1.50 0.56 -0.14; Rh(s) 1.24 0.55 -0.15; H(l) -2.83 -1.42 2.47; H(l) 3.56 0.35 2.48; H(l) 2.78 -3.51 2.44"}, "notes": ["Some of the clean face's values are from a cell of another width."], "run_times": ["a search for a fragment's layers with the learned potential PET-MAD (160 atoms): 1,438 s on 16 vCPUs (AMD EPYC).", "anneals by molecular dynamics, and relaxations with a learned potential, and not DFT (130 atoms): 100 s on one shared H100.", "relaxations with a learned potential, and not DFT, 2 runs (130 to 135 atoms): 1 to 2 s each on one shared H100.", "rev-vdW-DF2 relaxation of a slab in our DFT code, 8 runs (130 to 135 atoms): 118 to 504 s each on 16 vCPUs (AMD EPYC, Intel Xeon).", "rev-vdW-DF2 single point on a slab in our DFT code, with a search for lower electronic states, 4 runs (130 to 135 atoms): 82 to 1,045 s each on 16 vCPUs (AMD EPYC, Intel Xeon).", "a search for a fragment's poses with the learned potential PET-MAD (105 atoms): 378 s on 16 vCPUs (Intel Xeon).", "a search for a fragment's poses among spectators with the learned potential PET-MAD (135 atoms): 517 s on 16 vCPUs (AMD EPYC).", "r²SCAN+rVV10 single point on a slab in our DFT code, with a search for lower electronic states, 2 runs (130 to 135 atoms): 442 to 539 s each on 16 vCPUs (AMD EPYC, Intel Xeon).", "optB88-vdW single point on a slab in our DFT code, with a search for lower electronic states, 2 runs (130 to 135 atoms): 140 to 305 s each on 16 vCPUs (AMD EPYC, Intel Xeon).", "RPBE single point on a slab in our DFT code, with a search for lower electronic states, 2 runs (130 to 135 atoms): 91 to 123 s each on 16 vCPUs (AMD EPYC).", "rev-vdW-DF2 force constants of an adsorbate by finite differences in our DFT code (135 atoms): 1,050 s on 16 vCPUs (AMD EPYC)."]}